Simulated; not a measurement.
{"formula": "La8Sc2In", "space_group": "C2/m", "property": "relaxed structure and formation energy", "method": {"name": "r²SCAN", "program": "dft", "known_error": "On alloys and other crystals with few anions or none in our tests, it missed measured formation enthalpies by 0.05 eV per atom and volumes by 1.5% on average. Its competing phases and elements may have used any of our builds. Put on one zero, their energies agreed within 0.13 meV per atom in nine of ten, but about one magnetic run in fifty ended in another state."}, "notes": ["The hull is built from a list of measured and predicted phases of these elements, in the same method. Most of those were relaxed by a learned potential and then loosely by DFT, which in a few left the potential's cell as it was.", "In our tests the cohesive energies of 22 transition metals missed by 0.4 eV per atom on average, and a compound carries its elements' errors in proportion.", "The states at the Fermi level are averaged over about 0.1 eV.", "A label such as La1 counts that element's sites, in the structure's order.", "The formation energy is relative to double hcp La, hcp Sc (ferromagnetic in r²SCAN, unlike the real metal; the moments lower that metal by about 40 meV per Sc atom) and tetragonal In.", "Our list of phases has no other structure of this formula, so none was compared."], "caution": "Some of these results are doubtful; see the notes after them.", "structure": {"cell": {"a": 18.505, "b": 5.058, "c": 8.182, "beta": 105.82}, "sites": [["La", "4i", 0.0949, 0, 0.4469], ["La", "4i", 0.1783, 0, 0.9088], ["La", "4i", 0.3607, 0, 0.8129], ["La", "4i", 0.4517, 0, 0.2674], ["Sc", "4i", 0.2719, 0, 0.3719], ["In", "2a", 0, 0, 0]], "relaxed_in": "r²SCAN", "before_relaxation": {"source": "a calculated one from the Alexandria database", "space_group": "C2/m", "cell": {"a": 18.319, "b": 5.037, "c": 8.121, "beta": 106.06}, "sites": [["La", "4i", 0.0957, 0, 0.4533], ["La", "4i", 0.1769, 0, 0.9077], ["La", "4i", 0.3606, 0, 0.8136], ["La", "4i", 0.4526, 0, 0.266], ["Sc", "4i", 0.2725, 0, 0.3703], ["In", "2a", 0, 0, 0]]}}, "values": {"formation_energy_eV_per_atom": -0.088, "energy_above_hull_meV_per_atom": 55, "cohesive_energy_eV_per_atom": 3.9, "band_gap_eV": 0.0, "states_at_fermi_level_per_eV_per_atom": 1.05, "unenhanced_sommerfeld_coefficient_mJ_per_K2_per_mol_of_atoms": 2.48, "density_g_per_cm3": 5.93, "volume_Å3_per_atom": 33.49, "magnetic_order": "antiferromagnetic", "kind_of_order_is_decided_in_this_method": true, "net_moment_μB_per_formula_unit": 0.0, "dimensions_of_bonding": 3, "is_polar": false, "nearest_neighbours_Å": {"La–Sc": 3.49, "La–La": 3.52, "La–In": 3.58}, "neighbours": {"La1": "3 Sc (1 at 3.49 and 2 at 3.56 Å), 8 La at 3.54 to 3.84 Å and 1 In at 3.60 Å [cuboctahedron]", "La2": "8 La at 3.52 to 3.68 Å, 1 In at 3.58 Å and 3 Sc (2 at 3.70 and 1 at 3.71 Å) [cuboctahedron]", "La3": "3 Sc (1 at 3.53 and 2 at 3.56 Å), 7 La at 3.54 to 3.71 Å and 2 In at 3.64 Å [cuboctahedron]", "La4": "9 La at 3.52 to 3.74 Å, 2 In at 3.61 Å and 1 Sc at 3.65 Å [cuboctahedron]", "Sc": "10 La at 3.49 to 3.71 Å and 2 Sc at 3.52 Å [cuboctahedron]", "In": "12 La at 3.58 to 3.64 Å [cuboctahedron]"}, "lowest_mixture_of_other_formulas": [{"formula": "La", "share_of_atoms": 0.455}, {"formula": "La3In", "space_group": "P6_3/mmc", "share_of_atoms": 0.364, "formation_energy_eV_per_atom": -0.392, "structure_is_by_analogy": true}, {"formula": "Sc", "share_of_atoms": 0.182}], "energy_above_that_mixture_meV_per_atom": 55}, "notes_on_the_results": {"notes": ["DFT reaches this structure both by itself and after a learned potential has taken the relaxation's first steps. No distortion of lower symmetry was looked for, except any that an order of spins or orbitals brings, so the crystal may be unstable against one.", "The La₃In in the mixture lies 6 meV per atom below a measured form, which is in space group Pm-3m (COD 1538828).", "DFT often gives a metal weak moments that the real one lacks, so this one's may not be real.", "In its magnetic order, a distortion shifts atoms by up to 0.01 Å, which is averaged out in the structure that is given."]}, "run_times": {"relaxation_and_ground_state": ["The learned potential PET-MAD, first guess at the structure, which DFT may not use (11 atoms): 13 s on 4 vCPUs (AMD EPYC).", "r²SCAN single point, 3 runs (11 atoms): from 18 s (96 k-points, light settings) to 84 s (36 k-points, spin-polarised) on 4 vCPUs (AMD EPYC), summing to 2.8 min.", "r²SCAN single point, 16 runs (spin-polarised): from 21 s (22 atoms, 49 k-points, light settings) to 4.5 min (22 atoms, 144 k-points) on 16 vCPUs (AMD EPYC), summing to 17 min.", "r²SCAN relaxation, 3 runs (spin-polarised): from 46 s (11 atoms, 48 k-points, 5 steps) to 3.6 min (22 atoms, 60 k-points, 5 steps) on 16 vCPUs (AMD EPYC), summing to 7.0 min.", "r²SCAN single point (11 atoms, 96 k-points, spin-polarised, light settings): 5.5 min on 16 vCPUs (AMD EPYC).", "r²SCAN single point with band energies (22 atoms, 144 k-points, bands at 184 k-points, spin-polarised): 4.6 min on 16 vCPUs (AMD EPYC).", "Together these used 9.4 vCPU-hours."]}}